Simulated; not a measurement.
{"formula": "Mg2Au4ZnAl", "space_group": "R-3m", "property": "orbital make-up of the electronic states", "method": {"name": "r²SCAN, with Löwdin's projections of the states", "program": "our DFT code", "known_error": "In our tests on 61 crystals, our DFT code and VASP agreed within 0.05 eV on a centre and 1 point on a share nine times in ten, but another choice of orbitals often changes a share by 10 to 60% of itself, and typically moves a centre by 0.1 eV, or by 0.3 for an early metal's d and 0.7 for a metal's p."}, "notes": ["Our DFT code projects the states on free atoms' orbitals, made orthogonal by Löwdin's method, and our own script averages over energy, so counts and shares are approximate.", "A shell's centre is the mean energy of the middle 80% of its filled states, over all its element's atoms, and its marks are the means around their 10% and 90% points. Its count includes its share of the bonds, so a formally empty shell has one too.", "In our tests against measurement (in arXiv:1505.05245 and arXiv:2007.11150), r²SCAN put the d states of Zn and Cd 1.6 to 3.2 eV too high.", "Energies are from the Fermi level, and states are counted down to −12 eV, or −17 for Zn 3d and Al 3p. A shell may have gaps between its marks, so its centre is a mean and needn't be a level. Weight in a distant band can pull a mark far out, and the centre too.", "Densities of states are of both spins, and are converged to about 5%, except beside narrow peaks and in dips. Those at the Fermi level are averaged over about 0.1 eV, so beside a steep edge they take in its tail.", "These states are calculated without spin–orbit coupling, which would split Au 5d."], "caution": "Some of these results are doubtful; see the notes after them.", "values": {"filled_shells": {"Au 5d": {"electrons_per_atom": 9.8, "centre_eV": -5.34, "lower_mark_eV": -6.7, "upper_mark_eV": -4.0}, "Zn 3d": {"electrons_per_atom": 10.0, "centre_eV": -7.82, "lower_mark_eV": -8.0, "upper_mark_eV": -6.9}, "Al 3p": {"electrons_per_atom": 2.9, "centre_eV": -4.17, "lower_mark_eV": -7.7, "upper_mark_eV": -0.8}}, "states_at_the_fermi_level_per_eV_per_atom": 0.26, "mean_states_per_eV_per_atom_in_ranges_from_the_fermi_level": {"−1.5 to 0 eV": 0.26, "−0.3 to 0 eV": 0.26, "0 to 0.3 eV": 0.26, "0 to 1.5 eV": 0.25}, "shares_at_the_fermi_level_percent": {"Al 3p": 17, "Au 5d": 11, "the rest": 71}, "states_at_the_fermi_level_per_eV_per_atom_of_its_element": {"Au 5d": 0.058, "Zn 3d": 0.005, "Al 3p": 0.36}}, "structure": {"cell": {"a": 4.538, "c": 22.267}, "sites": [["Mg", "6c", 0, 0, 0.2523], ["Au", "6c", 0, 0, 0.1273], ["Au", "6c", 0, 0, 0.3773], ["Zn", "3a", 0, 0, 0], ["Al", "3b", 0, 0, 0.5]], "relaxed_in": "r²SCAN", "starting_structure": "a calculated one from the Alexandria database"}, "ground_state": {"method": "r²SCAN", "program": "our DFT code", "energy_above_hull_meV_per_atom": 22, "magnetic_order": "none"}, "notes_on_the_results": {"notes": ["Within 1.5 eV of the Fermi level the density of states, per eV and atom and averaged over about 0.1 eV, is highest (0.29) at the lower end of that range. Within 1.5 eV of the Fermi level it is lowest (0.23) at +0.60 eV.", "The rest of the states lies in shells that aren't named, such as most elements' outer s, or in no orbital, as between the atoms. At the Fermi level it is so large that the named shells are a poor description. Most metals' empty p shells aren't projected on, so their neighbours' counts and shares take in part of that weight."]}, "run_times": {"this_property": ["Our DFT code, r²SCAN single point with density of states (8 atoms, 9×9×9 k-mesh, 17×17×17 k-mesh for the density of states): 20 s on 16 vCPUs (AMD EPYC)."]}}